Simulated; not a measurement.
{"formula": "C7H9N2NaO6", "space_group": "P-1", "property": "orbital make-up of the electronic states", "method": {"name": "r²SCAN+rVV10, with Löwdin's projections of the states", "program": "our DFT code", "known_error": "In our tests on 61 crystals, our DFT code and VASP agreed within 0.05 eV on a centre and 1 point on a share nine times in ten, but another choice of orbitals often changes a share by 10 to 60% of itself, and typically moves a centre by 0.1 eV, or by 0.3 for an early metal's d and 0.7 for a metal's p."}, "notes": ["Our DFT code projects the states on free atoms' orbitals, made orthogonal by Löwdin's method, and our own script averages over energy, so counts and shares are approximate.", "A shell's centre is the mean energy of the middle 80% of its filled states, over all its element's atoms, and its marks are the means around their 10% and 90% points. Its count includes its share of the bonds, so a formally empty shell has one too.", "What a shell has below the lowest energy that is counted, as in the 2s bands of N, O and F, is left out, so its count can be short.", "Energies are from the valence-band top, and states are counted down to −12 eV. A shell may have gaps between its marks, so its centre is a mean and needn't be a level. Weight in a distant band can pull a mark far out, and the centre too.", "The shares of the highest filled and the lowest empty state are means over any states that are degenerate with them. Those within 0.3 eV can differ, since a flatter band nearby can outweigh that state.", "The rest of the states lies in shells that aren't named, such as most elements' outer s, or in no orbital, as between the atoms. Most metals' empty p shells aren't projected on, so their neighbours' counts and shares take in part of that weight.", "The remaining notes are on the crystal's structure and ground state.", "The gap in r²SCAN+rVV10 is typically 20 to 30% too narrow, by our tests."], "values": {"filled_shells": {"C 2p": {"electrons_per_atom": 2.6, "centre_eV": -5.46, "lower_mark_eV": -9.9, "upper_mark_eV": -1.5}, "O 2p": {"electrons_per_atom": 4.7, "centre_eV": -4.05, "lower_mark_eV": -8.4, "upper_mark_eV": -1.5}, "N 2p": {"electrons_per_atom": 3.0, "centre_eV": -6.7, "lower_mark_eV": -9.4, "upper_mark_eV": -1.3}, "H 1s": {"electrons_per_atom": 0.5, "centre_eV": -6.98, "lower_mark_eV": -9.8, "upper_mark_eV": -4.1}}, "shares_within_0.3_eV_of_the_valence_band_top_percent": {"C 2p": 64, "N 2p": 28, "O 2p": 4, "H 1s": 1, "the rest": 2}, "shares_within_0.3_eV_of_the_conduction_band_bottom_percent": {"O 2p": 43, "C 2p": 28, "N 2p": 26, "the rest": 3}, "shares_of_the_highest_filled_state_percent": {"C 2p": 66, "N 2p": 27, "O 2p": 4, "H 1s": 1, "the rest": 2}, "shares_of_the_lowest_empty_state_percent": {"O 2p": 45, "C 2p": 27, "N 2p": 26, "the rest": 3}}, "structure": {"cell": {"a": 6.45, "b": 6.84, "c": 11.637, "alpha": 74.85, "beta": 85.62, "gamma": 66.86}, "sites": [["Na", "2i", 0.2262, 0.0805, 0.4406], ["C", "2i", 0.2091, 0.2002, 0.9507], ["C", "2i", 0.2291, 0.0363, 0.053], ["C", "2i", 0.2475, 0.1495, 0.8397], ["C", "2i", 0.2831, 0.8182, 0.0526], ["C", "2i", 0.3053, 0.9286, 0.8367], ["C", "2i", 0.3182, 0.7702, 0.9429], ["C", "2i", 0.3674, 0.8538, 0.7242], ["O", "2i", 0.1376, 0.2894, 0.1668], ["O", "2i", 0.163, 0.7546, 0.5199], ["O", "2i", 0.2118, 0.95, 0.2582], ["O", "2i", 0.2106, 0.4521, 0.3957], ["O", "2i", 0.3972, 0.6568, 0.7291], ["O", "2i", 0.3944, 0.985, 0.6314], ["N", "2i", 0.1903, 0.0962, 0.1665], ["N", "2i", 0.222, 0.3156, 0.7387], ["H", "2i", 0.0799, 0.535, 0.3407], ["H", "2i", 0.1628, 0.3678, 0.9557], ["H", "2i", 0.1914, 0.6388, 0.4785], ["H", "2i", 0.2659, 0.6922, 0.5892], ["H", "2i", 0.2468, 0.4468, 0.7506], ["H", "2i", 0.2988, 0.6935, 0.1345], ["H", "2i", 0.3004, 0.2579, 0.668], ["H", "2i", 0.3448, 0.435, 0.347], ["H", "2i", 0.3602, 0.6041, 0.9363]], "relaxed_in": "r²SCAN+rVV10", "starting_structure": "a measured one from the Crystallography Open Database"}, "ground_state": {"method": "r²SCAN+rVV10", "program": "our DFT code", "energy_above_hull_meV_per_atom": 259, "magnetic_order": "none"}, "notes_on_the_results": {"notes": ["The remaining notes are on the crystal's structure and ground state.", "Its volume ends 5% smaller than in the measured structure from which it began. The calculation leaves out thermal and zero-point expansion."]}, "run_times": {"this_property": ["Our DFT code, r²SCAN+rVV10 single point with density of states (50 atoms, 60 k-points, 450-point k-mesh for the density of states): 2.0 min on 16 vCPUs (AMD EPYC)."]}}